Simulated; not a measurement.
{"formula": "C15H15O2RuS", "space_group": "P-1", "property": "effective masses", "method": {"name": "r²SCAN+rVV10 without spin–orbit coupling or phonons, as the bare bands' conductivity masses, averaged over each edge's carriers at 300 K", "program": "The DFT code and BoltzTraP2 26.3.1"}, "notes": ["A carrier's mass is the harmonic mean over directions.", "The distance to the next band is the least at one k-point, among the states within 0.1 eV of the edge.", "A density-of-states mass gives the effective density of states at 300 K, and can lie under the conductivity mass where a band isn't parabolic.", "Values are capped at 50 mₑ. A heavier mass is only rough, and the interpolation's noise can make it far too light.", "Coordinates of k are in the reciprocal axes of the conventional cell.", "The remaining notes are on the crystal's structure and ground state.", "In a crystal of molecules, the gap in r²SCAN+rVV10 was typically 35 to 45% narrower than by G₀W₀ in our tests."], "structure": {"cell": {"a": 8.255, "b": 8.619, "c": 9.809, "alpha": 81.11, "beta": 74.81, "gamma": 83.4}, "sites": [["Ru", "2i", 0.0169, 0.095, 0.3724], ["H", "2i", 0.0685, 0.7402, 0.1008], ["H", "2i", 0.0598, 0.4552, 0.1378], ["H", "2i", 0.1021, 0.7182, 0.2729], ["H", "2i", 0.1035, 0.2855, 0.7478], ["H", "2i", 0.1423, 0.3797, -0.0264], ["H", "2i", 0.2075, 0.5601, 0.5973], ["H", "2i", 0.2564, 0.344, 0.1051], ["H", "2i", 0.3037, 0.9394, 0.9829], ["H", "2i", 0.3538, 0.9223, 0.1488], ["H", "2i", 0.3264, 0.1256, 0.5998], ["H", "2i", 0.3702, 0.1036, 0.0355], ["H", "2i", 0.3877, 0.0688, 0.7596], ["H", "2i", 0.4243, 0.9354, 0.6335], ["H", "2i", 0.3884, 0.5966, 0.193], ["H", "2i", 0.4614, 0.3495, 0.6159], ["C", "2i", 0.0145, 0.7702, 0.2088], ["C", "2i", 0.0116, 0.055, 0.7963], ["C", "2i", 0.0429, 0.2079, 0.1492], ["C", "2i", 0.1175, 0.0505, 0.1404], ["C", "2i", 0.114, 0.2526, 0.4242], ["C", "2i", 0.1299, 0.3547, 0.0885], ["C", "2i", 0.1356, 0.8007, 0.7848], ["C", "2i", 0.1689, 0.9181, 0.4459], ["C", "2i", 0.1676, 0.9642, 0.7509], ["C", "2i", 0.2619, 0.6677, 0.7629], ["C", "2i", 0.2959, 0.0018, 0.0737], ["C", "2i", 0.2843, 0.5565, 0.672], ["C", "2i", 0.3349, 0.0266, 0.6821], ["C", "2i", 0.4206, 0.4431, 0.6819], ["C", "2i", 0.5019, 0.4683, 0.7803], ["O", "2i", 0.1745, 0.3572, 0.4474], ["O", "2i", 0.3009, 0.8507, 0.4012], ["S", "2i", 0.4122, 0.6309, 0.861]], "relaxed_in": "r²SCAN+rVV10", "starting_structure": "a measured one from the Crystallography Open Database"}, "values": {"electron_mass_mₑ": 20, "electron_masses_by_direction_mₑ": {"along c": 7.7, "at 4° from the normal to the ac plane": "over 50", "at 9° from the normal to the bc plane": "over 50"}, "electron_density_of_states_mass_mₑ": 11, "effective_density_of_conduction_states_at_300_K_per_cm3": 8.8e+20, "conduction_bottom_at": "zone-boundary point k = (0.5, 0.5, 0)", "distance_to_the_next_conduction_band_eV": 0.44, "hole_mass_mₑ": 4.5, "hole_masses_by_direction_mₑ": {"at 11° from c": 2.2, "at 12° from the normal to the bc plane": 4.6, "normal to the ac plane": "over 50"}, "hole_density_of_states_mass_mₑ": 5.2, "effective_density_of_valence_states_at_300_K_per_cm3": 3e+20, "valence_top_at": "zone-boundary point k = (0.5, 0.5, 0.5)", "distance_to_the_next_valence_band_eV": 0.75}, "ground_state": {"method": "r²SCAN+rVV10", "program": "dft", "energy_above_hull_meV_per_atom": 181, "magnetic_order": "none"}, "notes_on_the_results": {"notes": ["Electrons, whose edge lies at the zone-boundary point k = (0.5, 0.5, 0): 7.73 mₑ along c, 59 at 4° from the normal to the ac plane and 270 at 9° from the normal to the bc plane, with a harmonic mean of 20.0. Their density-of-states mass, with all bands and valleys, is 10.7 mₑ. At the edge's own wavevector, the next band lies 0.56 eV higher. Among the states within 0.1 eV of the edge, that vertical distance falls to about 0.44 eV.", "Holes, whose edge lies at the zone-boundary point k = (0.5, 0.5, 0.5): 2.20 mₑ at 11° from c, 4.62 at 12° from the normal to the bc plane and 400 normal to the ac plane, with a harmonic mean of 4.46. Their density-of-states mass, with all bands and valleys, is 5.22 mₑ. At the edge's own wavevector, the next band lies 0.86 eV lower. Among the states within 0.1 eV of the edge, that vertical distance falls to about 0.75 eV.", "The remaining notes are on the crystal's structure and ground state.", "Its volume ends 6% smaller than in the measured structure from which it began. The calculation leaves out thermal and zero-point expansion."], "on_the_method": {"known_error": "We have no test on crystals of molecules or on bands as narrow as its electrons' and holes', whose masses depend strongly on the functional, and whose real carriers often hop as small polarons."}}, "run_times": {"this_property": ["r²SCAN+rVV10 single point with band energies, 4 runs (68 atoms, 18 k-points): from 13 s (bands at 46 k-points) to 3.1 min (bands at 320 k-points) on 16 vCPUs, summing to 7.1 min.", "BoltzTraP2, band interpolation and Boltzmann transport (68 atoms, 2 bands, 303 irreducible k-points): 2 s on 4 vCPUs (AMD EPYC).", "Together these used 1.9 vCPU-hours."]}}